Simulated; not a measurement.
{"formula": "LuInO3", "space_group": "P6_3cm", "property": "electric field gradients and quadrupole couplings", "method": {"name": "r²SCAN", "program": "dft", "known_error": "In our tests on 74 crystals, 83 quadrupole couplings of various elements lay typically 10% from the measured ones, and within 25% four times in five, though small ones can be far off."}, "notes": ["The gradients are for atoms at rest. Vzz is the tensor's principal value of largest size. A coupling is the size of eQVzz/h, for the isotope's tabulated quadrupole moment Q (Stone, IAEA, INDC(NDS)-0833, 2021). A site's number counts its element's sites in the structure's order.", "Spin–orbit coupling is left out, which can move the gradients at and beside Lu and In. In our tests it moved some heavy elements' by next to nothing, and Bi's in Bi₂Se₃ by over half.", "The remaining notes are on the crystal's structure and ground state.", "The gap of an oxide of Zn, Cd, In or tetravalent Sn in r²SCAN is often half the real one."], "caution": "The crystal's structure or ground state is in some doubt; see the notes after the results.", "structure": {"cell": {"a": 6.202, "c": 12.189}, "sites": [["Lu", "2a", 0, 0, 0], ["Lu", "4b", "1/3", "2/3", 0.0359], ["In", "6c", 0.3333, 0, 0.2699], ["O", "2a", 0, 0, 0.3065], ["O", "4b", "1/3", "2/3", 0.2372], ["O", "6c", 0.3027, 0, 0.0972], ["O", "6c", 0.367, 0, 0.4402]], "relaxed_in": "r²SCAN", "starting_structure": "a calculated one from the Alexandria database"}, "values": {"sites": {"Lu1": {"Vzz_1e21_V_per_m2": 4.17, "asymmetry": 0.0, "isotope": "175Lu", "quadrupole_coupling_size_MHz": 352, "highest_NQR_line_MHz": 75.5}, "Lu2": {"Vzz_1e21_V_per_m2": 16.3, "asymmetry": 0.0, "isotope": "175Lu", "quadrupole_coupling_size_MHz": 1379, "highest_NQR_line_MHz": 296}, "In": {"Vzz_1e21_V_per_m2": -12.3, "asymmetry": 0.04, "Vzz_axis": "along c (towards a neighbouring O)", "isotope": "115In", "quadrupole_coupling_size_MHz": 229, "highest_NQR_line_MHz": 38.2}, "O1": {"Vzz_1e21_V_per_m2": -5.2, "asymmetry": 0.0, "isotope": "17O", "quadrupole_coupling_size_MHz": 3.22, "highest_NQR_line_MHz": 0.966}, "O2": {"Vzz_1e21_V_per_m2": -5.15, "asymmetry": 0.0, "isotope": "17O", "quadrupole_coupling_size_MHz": 3.19, "highest_NQR_line_MHz": 0.957}, "O3": {"Vzz_1e21_V_per_m2": 3.57, "asymmetry": 0.23, "isotope": "17O", "quadrupole_coupling_size_MHz": 2.21, "highest_NQR_line_MHz": 0.657}, "O4": {"Vzz_1e21_V_per_m2": 4.42, "asymmetry": 0.23, "isotope": "17O", "quadrupole_coupling_size_MHz": 2.74, "highest_NQR_line_MHz": 0.813}}}, "ground_state": {"method": "r²SCAN", "program": "dft", "energy_above_hull_meV_per_atom": 33, "magnetic_order": "none"}, "notes_on_the_results": {"notes": ["Among the atoms of In, Vzz lies along 6 different directions.", "By Löwdin's projections, In's p orbital along the axis of Vzz holds 0.43 electrons, and the two across it 0.38 each on average. These counts move charge from anions to cations, so they compare only between sites with like neighbours, and to about 0.03 electron. In our tests an imbalance of under 0.2 electron followed the gradient poorly.", "The remaining notes are on the crystal's structure and ground state.", "Learned potentials relaxed some other structures of this formula and put them higher, and DFT didn't calculate them, so one may still be lower."]}, "run_times": {"this_property": ["r²SCAN single point with electric field gradients (30 atoms, 108 k-points): 45 s on 4 vCPUs (AMD EPYC).", "r²SCAN single point (30 atoms, 108 k-points): 60 s on 4 vCPUs (AMD EPYC).", "Together these used 7.0 vCPU-minutes."]}}